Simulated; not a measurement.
{"formula": "KPuN2", "space_group": "R-3m", "property": "optical response and colour of a metal", "method": {"name": "r²SCAN", "program": "dft", "known_error": "In our tests on 21 metals, its reflectance near 633 nm missed the measured one by 4 percentage points in the median, but by 19 to 28 in copper, TiN and AuAl₂, and in an earlier test by 38 in VN."}, "notes": ["The spectrum is that of independent particles, without local fields or spin–orbit coupling. The free electrons' damping isn't calculated, but taken as 0.1 eV. The transitions between bands are smeared by 0.1 eV, and their lifetimes, which would smooth peaks and dips, are left out.", "A reflectance is a flat surface's at normal incidence, and the colour is that of its mirror reflection in daylight. They and ε are means over polarisations. The film is free-standing and has that mean ε, and the sunlight is AM1.5G. The sphere is far smaller than the wavelength, and a value for a range is a mean over photon energy. The dip is the lowest clear local minimum from 390 to 750 nm, and its place is only rough.", "These are the figures of the magnetic order that is given, and can change much with that order. The plasma energy and colour can be far off if the moments are false. Correlation, which makes the electrons of a narrow f band heavier, is left out, so the real plasma energies are probably lower. r²SCAN misplaces the f levels of Pu, so the transitions from or to them are unreliable.", "The lowest plasmon is taken as the first energy at which ε₁ rises through zero with an ε₂ under 2, or under 5 if that zero is sharp. The strongest peak of energy loss can lie far higher. Over 8 eV ε₁ often grazes zero, so the plasmon can be many eV wide, and another zero could have counted. Its energy hasn't been tested against measurement.", "The remaining notes are on the crystal's structure and ground state.", "A partly filled 5f shell has several states in r²SCAN, and a calculation can end in one that is up to 0.1 eV per atom above the lowest, with another gap and another ranking of the magnetic orders. In our tests, r²SCAN's volumes for metals with moments on plutonium ran from 6% too small to 10% too large.", "The ground state's moments on plutonium are the spins alone, without the orbital moments that spin–orbit coupling brings. The real moments on plutonium, and their order, may be quite different, and in many such metals they vanish.", "DFT can miss strong correlation in the 5f bands of plutonium, so the real states at the Fermi level may be quite different.", "The ground state's two gaps alone don't show whether spin–orbit coupling has inverted the bands.", "r²SCAN can give a metal moments that are too large, or that the real one lacks, and can choose the wrong order."], "caution": "The crystal's structure or ground state is in some doubt; see the notes after the results.", "structure": {"cell": {"a": 3.498, "c": 19.112}, "sites": [["K", "3a", 0, 0, 0], ["Pu", "3b", 0, 0, 0.5], ["N", "6c", 0, 0, 0.2211]], "relaxed_in": "r²SCAN", "starting_structure": "a calculated one, made by putting other elements into a structure from the Materials Project or the Crystallography Open Database and relaxing it with the learned potential PET-OMat"}, "values": {"unscreened_plasma_energy_of_free_electrons_eV": 2.2, "least_unscreened_plasma_energy_over_polarisations_eV": 0.07, "polarisation_of_plasmon_and_onset": "across c", "lowest_plasmon_eV": 11.21, "interband_onset_eV": null, "reflectance_percent": {"450 nm": 26, "550 nm": 18, "633 nm": 16, "650 nm": 16}, "permittivity_at_633_nm": {"ε1": 3.5, "ε2": 2.4}, "dip_in_reflectance": {"wavelength_nm": 630, "reflectance_percent": 15}, "interband_ε2": {"0.5 eV": 8.9, "0.75 eV": 12, "1 eV": 13, "1.25 eV": 5.4, "1.5 eV": 2.9, "2 eV": 2.2, "3 eV": 6.6, "5 eV": 4.6}, "colour_CIELAB": {"L*": 49, "a*": 2, "b*": -13, "C*": 14}, "sunlight_absorbed_by_an_opaque_piece_percent": 69, "daylight_through_a_10_nm_film_percent": 75, "width_of_hyperbolic_range_eV": 0.2, "absorption_of_a_small_sphere_in_water_um2_per_um3": {"400 to 700 nm": 9.6, "700 to 1350 nm": 12}, "mean_interband_ε2_from_800_to_2500_nm": 8.8}, "ground_state": {"method": "r²SCAN", "program": "dft", "energy_above_hull_meV_per_atom": 0, "magnetic_order": "ferromagnetic", "kind_of_order_is_decided_in_this_method": false}, "notes_on_the_results": {"notes": ["The free electrons' plasma energy is 2.20 eV (2.7 across c and 0.1 along c). The plasmon is given for light polarised across c, where the crystal conducts best. That polarisation's ε₁ first rises through zero at 1.59 eV, but with an ε₂ of 4.2 that is too damped to count as a plasmon. With such a loss a zero counts only if its width is under a fifth of its energy, and this one's width is 0.75 eV. The lowest zero that is sharp, or has little loss, is the plasmon at 11.21 eV.", "Up to 8 eV, the mean ε₂ of the transitions between bands has local peaks of 6.6 at 3.0 eV and 6.1 at 4.6 eV. For light polarised across c, the ε₂ of the transitions between bands is already over 1 at 0.3 eV, the lowest energy that is looked at, so no onset is given. A clear window, in which it stays under 1 just above the plasmon, is looked for only where the plasmon lies under 5 eV.", "Between 0.5 and 5 eV, a small sphere of it in water absorbs with its most prominent peak at 1.45 eV, where its cross-section for each volume is 22 μm² per μm³ and ε is −2.5 + 4.5i for the polarisation that absorbs most. By 5 eV that cross-section has risen further, to 46. The sphere's plasmon needs ε₁ near −3.5 and a small ε₂.", "From 0.3 eV, the lowest energy that is looked at, to 0.50 eV the crystal is hyperbolic: ε₁ is negative for one polarisation and positive for another, and in both larger in size than ε₂. The loss matters least at 0.44 eV, where ε is −34 + 24i across c and 5.7 + 0.05i along c. Its upper end is set by the negative ε₁, and just beyond it ε is −18 + 19i across c.", "The remaining notes are on the crystal's structure and ground state.", "The magnetic order is undecided, since the lowest states are too close to rank with confidence."]}, "run_times": {"this_property": ["r²SCAN single point with independent-particle optics (4 atoms, 3,200 k-points, 33 empty bands, k·p interpolation between the k-points, spin-polarised): 3.8 min on 16 vCPUs (Intel Xeon)."]}}